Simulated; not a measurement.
{"material": "amorphous SiO₂/largely crystalline HfO₂ with an oxide layer of 75% Na and 25% Dy", "family": "dipole layers between amorphous silica and largely crystalline hafnia", "design": {"dopant": "Na", "codopant": "Dy", "share": 25}, "added_cations_1e14_per_cm2": {"Dy": 1.81, "Na": 5.44}, "method": "Learned potentials made this structure. NEP89 quenched the two films, and PET-MAD relaxed them, and then, with every mass set to 25 u, melted the middle of the stack at 5000 K, held it at 3200 K for 4.5 ps, cooled it to 1400 K in 9 ps and then to 100 K, and relaxed it. r²SCAN in our DFT code at 500 eV (PAW, Γ point, dipole correction) then relaxed it for up to 12 steps, towards 0.12 eV/Å. Atoms tagged 0 stayed where the potentials put them, and those tagged 2 moved as one body. The undoped stacks' and crystalline oxides' values were calculated beforehand in our DFT code, with the same PAW files. A threshold shift is the vacuum step of a blank, which is the same stack with a layer of HfO₂, less this stack's. The learned potential is poor for open 4f shells, so it melted Y in place of Dy, and only the DFT relaxation tells the two apart. There Dy is trivalent, with its 4f electrons held in the core, so their levels are left out of the gap.", "check_against_measurements": "This method missed its check: for six elements, differences between mean shifts were 0.32 V off, where 0.25 was allowed and predicting no change gives 0.44. That supports a large change's direction, and not its size. The other quantities are unchecked. Measured with Dy alone, in other stacks: about −0.25 V from a 1 nm cap, of which an unknown share reached the interface (Van Elshocht et al., Journal of Vacuum Science and Technology B 27, 209, 2009). No measured shift was compared for Na.", "limits": "There is no silicon channel, gate metal or fixed charge, and the layer was put at the interface by hand. The potentials have no explicit long-range electrostatics. PET-MAD's energies favour large dipoles more than r²SCAN's do, so it probably exaggerates differences between layers. The slab's free faces can set its gap. The melt's height is fixed by an assumed volume for each oxide, which the added thickness mostly repeats.", "note": "This is one small glass. Its step scatters from glass to glass by 0.6 to 1.2 V, depending on the layer, so only the mean of many is a prediction. A state's shares are as our DFT code divides it among the atoms, and another division would give other shares.", "caution": "Some of these results are doubtful; see the notes after them.", "zero_of_the_shifts": "The blank only adds HfO₂ to HfO₂, which should shift nothing, yet its vacuum step lies 0.26 ± 0.05 V from that of the stack with no layer, for an unknown cause. So the zero of these shifts is unsure by about that much, and those from the blank were mostly more negative than the measured ones.", "threshold_shift_of_all_cells_V": {"mean": -1.34, "standard_error": 0.082, "cells": 127, "mean_from_the_stack_with_no_layer": -1.087}, "r2SCAN": {"vacuum_step_hafnia_less_silica_eV": -0.498, "slab_gap_eV": 4.326, "highest_filled_state_shares": {"O": 0.94, "Si": 0.0, "Hf": 0.03, "Na": 0.01, "Dy": 0.01}, "lowest_empty_state_shares": {"O": 0.57, "Si": 0.13, "Hf": 0.14, "Na": 0.15, "Dy": 0.01}, "threshold_shift_V": -1.343, "largest_force_left_eV_per_angstrom": 0.07, "dopants": {"Dy": {"effective_coordination_number": 4.81, "oxygen_bond_angstrom": 2.207, "share_of_its_oxygens_on_Si": 0.5, "share_of_its_oxygens_on_Hf": 0.5}, "Na": {"effective_coordination_number": 3.93, "oxygen_bond_angstrom": 2.355, "share_of_its_oxygens_on_Si": 0.6, "share_of_its_oxygens_on_Hf": 0.4}}, "Si_O_Si_bridges": 45, "oxygens_on_one_Si": 6, "O_O_bonds": 0}, "structure_from_the_learned_potentials": {"cell_angstrom": [10.5, 10.5, 29.0], "elements": "O Si O Si O O Si Si O Si O Si O O O O Si O O O O Si Si O O O Si O O O O O Si O O O O Si O O O O Si O O Si Si Si O O O Si O O Si O O O O O O Si Si O O O O O Si Si Si Si O Hf O O Hf O O O Hf Hf O O O Hf O Hf O Hf O O Hf O O O O Hf O O O O O Hf Hf O O Hf Hf O O Hf Hf O Hf O O Hf O O O O O O O O Hf O Hf O Hf O O O O O O Hf O O O Hf Hf Hf O Na Dy Na Na Na O Dy O O Na Na O O", "tags": "00111000011111000101011110011001010101110110101111110011011000000000001111222222211212111121222212111111212122222222212111122221112212121111211111111111111111", "positions_angstrom": [[10.264, 2.8, 5.631], [2.263, 7.018, 7.175], [6.678, 6.426, 12.614], [7.552, 0.536, 12.399], [5.119, 9.33, 10.887], [3.798, 2.827, 8.42], [10.419, 5.594, 7.671], [8.931, 3.667, 6.139], [3.517, 6.931, 6.172], [5.552, 5.608, 13.576], [6.468, 3.123, 9.714], [4.843, 2.829, 9.709], [8.06, 4.462, 11.452], [4.182, 8.92, 13.464], [2.628, 7.058, 8.756], [5.298, 7.05, 7.996], [6.586, 6.3, 8.588], [9.138, 0.356, 12.859], [7.691, 7.498, 8.653], [8.776, 6.806, 10.871], [1.378, 5.684, 6.992], [10.484, 1.224, 12.393], [3.91, 9.306, 11.966], [8.967, 2.483, 10.032], [0.46, 0.329, 11.067], [4.754, 1.205, 6.479], [3.985, 2.627, 6.816], [7.245, 0.116, 10.82], [1.266, 1.068, 13.45], [5.816, 10.239, 8.449], [1.142, 0.468, 6.261], [4.069, 5.434, 12.824], [9.658, 3.0, 8.701], [3.714, 1.556, 14.302], [2.437, 2.69, 6.267], [2.683, 3.093, 12.33], [10.167, 6.987, 8.447], [7.439, 5.956, 11.297], [4.267, 4.032, 10.588], [6.7, 10.455, 13.6], [7.506, 3.908, 5.353], [0.871, 8.058, 10.538], [5.801, 0.005, 10.06], [3.308, 9.922, 7.571], [10.144, 2.756, 12.372], [5.055, 7.336, 6.409], [0.358, 9.576, 10.071], [9.055, 7.632, 9.469], [6.358, 5.876, 10.108], [7.316, 2.163, 12.18], [9.314, 9.187, 9.752], [3.282, 4.522, 11.755], [1.452, 8.335, 6.667], [1.031, 9.946, 8.667], [2.242, 7.151, 10.359], [4.86, 1.324, 10.267], [5.306, 8.948, 6.185], [2.161, 5.59, 11.025], [3.176, 8.001, 11.309], [5.923, 6.235, 5.543], [10.247, 4.506, 8.853], [1.723, 9.815, 7.246], [6.281, 4.722, 6.114], [6.855, 5.044, 7.604], [4.933, 3.802, 6.186], [8.547, 2.899, 7.522], [9.44, 5.187, 6.449], [0.447, 2.175, 8.116], [0.943, 2.064, 6.546], [4.836, 10.209, 7.143], [2.803, 1.531, 12.989], [7.644, 3.004, 10.838], [9.32, 5.238, 17.929], [0.615, 9.58, 17.916], [0.631, 6.412, 23.583], [0.626, 8.853, 23.645], [9.38, 2.465, 23.222], [2.376, 6.461, 21.625], [4.126, 6.41, 23.582], [2.378, 1.213, 21.641], [2.377, 7.707, 23.214], [4.119, 3.851, 18.042], [7.594, 3.142, 15.934], [9.377, 9.186, 21.832], [5.858, 10.181, 18.162], [5.88, 2.465, 23.222], [4.051, 0.015, 20.003], [5.838, 1.3, 19.424], [2.048, 8.233, 18.55], [2.559, 6.572, 19.487], [5.874, 6.465, 21.624], [2.37, 5.355, 17.949], [0.63, 5.048, 22.107], [2.378, 3.931, 21.825], [7.628, 8.854, 23.647], [0.628, 3.61, 23.641], [7.687, 0.052, 19.993], [9.377, 7.709, 23.215], [4.136, 2.511, 19.673], [7.545, 8.977, 16.259], [7.352, 7.612, 19.152], [0.632, 2.742, 19.956], [7.562, 2.496, 19.363], [9.184, 6.524, 19.448], [4.128, 10.3, 22.123], [0.62, 0.141, 19.898], [9.38, 6.461, 21.628], [0.629, 4.043, 18.441], [7.629, 10.301, 22.125], [5.879, 3.936, 21.828], [7.629, 1.168, 23.6], [2.378, 2.463, 23.223], [0.628, 10.3, 22.123], [9.382, 3.931, 21.823], [7.631, 5.048, 22.104], [0.631, 1.166, 23.599], [4.126, 8.852, 23.643], [9.378, 1.464, 19.506], [4.129, 1.166, 23.598], [2.2, 2.834, 17.932], [4.11, 5.199, 19.959], [9.302, 0.194, 17.916], [5.606, 2.404, 17.628], [5.879, 9.19, 21.835], [7.631, 3.61, 23.637], [5.878, 1.217, 21.641], [5.877, 7.708, 23.214], [4.408, 7.592, 19.151], [7.792, 9.321, 18.138], [9.707, 8.187, 18.497], [4.128, 5.047, 22.106], [2.377, 9.186, 21.832], [7.658, 5.233, 20.039], [9.379, 1.212, 21.642], [0.679, 9.719, 16.035], [7.626, 6.413, 23.578], [2.452, 0.237, 17.916], [2.366, 1.479, 19.549], [0.613, 5.599, 19.904], [4.157, 8.788, 16.327], [4.127, 3.608, 23.639], [7.722, 3.741, 17.732], [3.946, 9.324, 18.179], [5.915, 6.265, 19.519], [3.179, 0.29, 11.968], [2.008, 1.572, 15.973], [5.468, 2.682, 15.261], [9.143, 10.236, 15.197], [8.4, 3.545, 13.834], [0.006, 4.627, 11.292], [4.035, 3.972, 16.097], [5.816, 8.73, 14.891], [9.657, 2.78, 17.889], [5.439, 6.587, 14.819], [3.634, 6.285, 16.031], [2.468, 9.399, 14.805], [5.961, 5.015, 17.972], [6.107, 4.137, 13.806]]}, "structure_after_r2SCAN": {"cell_angstrom": [10.5, 10.5, 29.0], "elements": "O Si O Si O O Si Si O Si O Si O O O O Si O O O O Si Si O O O Si O O O O O Si O O O O Si O O O O Si O O Si Si Si O O O Si O O Si O O O O O O Si Si O O O O O Si Si Si Si O Hf O O Hf O O O Hf Hf O O O Hf O Hf O Hf O O Hf O O O O Hf O O O O O Hf Hf O O Hf Hf O O Hf Hf O Hf O O Hf O O O O O O O O Hf O Hf O Hf O O O O O O Hf O O O Hf Hf Hf O Na Dy Na Na Na O Dy O O Na Na O O", "tags": "00111000011111000101011110011001010101110110101111110011011000000000001111222222211212111121222212111111212122222222212111122221112212121111211111111111111111", "positions_angstrom": [[10.264, 2.8, 5.631], [2.263, 7.018, 7.175], [6.62, 6.384, 12.609], [7.52, 0.472, 12.37], [5.095, 9.326, 10.883], [3.798, 2.827, 8.42], [10.419, 5.594, 7.671], [8.931, 3.667, 6.139], [3.517, 6.931, 6.172], [5.473, 5.564, 13.553], [6.462, 3.101, 9.715], [4.836, 2.819, 9.716], [8.029, 4.433, 11.464], [4.089, 8.919, 13.444], [2.628, 7.058, 8.756], [5.298, 7.05, 7.996], [6.586, 6.3, 8.588], [9.104, 0.294, 12.828], [7.691, 7.498, 8.653], [8.749, 6.783, 10.875], [1.378, 5.684, 6.992], [10.431, 1.19, 12.387], [3.864, 9.292, 11.938], [8.964, 2.482, 10.029], [0.424, 0.339, 11.042], [4.754, 1.205, 6.479], [3.985, 2.627, 6.816], [7.241, 0.085, 10.777], [1.221, 1.027, 13.422], [5.816, 10.239, 8.449], [1.142, 0.468, 6.261], [3.984, 5.431, 12.8], [9.658, 3.0, 8.701], [3.648, 1.511, 14.254], [2.437, 2.69, 6.267], [2.615, 3.064, 12.286], [10.167, 6.987, 8.447], [7.41, 5.927, 11.304], [4.25, 4.017, 10.593], [6.666, 10.335, 13.535], [7.506, 3.908, 5.353], [0.861, 8.057, 10.54], [5.783, -0.004, 10.059], [3.308, 9.922, 7.571], [10.068, 2.718, 12.401], [5.055, 7.336, 6.409], [0.346, 9.573, 10.064], [9.051, 7.616, 9.478], [6.348, 5.855, 10.097], [7.285, 2.104, 12.164], [9.307, 9.171, 9.749], [3.227, 4.497, 11.731], [1.452, 8.335, 6.667], [1.031, 9.946, 8.667], [2.219, 7.131, 10.351], [4.846, 1.315, 10.274], [5.306, 8.948, 6.185], [2.112, 5.565, 10.991], [3.177, 7.966, 11.28], [5.923, 6.235, 5.543], [10.247, 4.506, 8.853], [1.723, 9.815, 7.246], [6.281, 4.722, 6.114], [6.855, 5.044, 7.604], [4.933, 3.802, 6.186], [8.547, 2.899, 7.522], [9.44, 5.187, 6.449], [0.447, 2.175, 8.116], [0.943, 2.064, 6.546], [4.836, 10.209, 7.143], [2.746, 1.497, 12.943], [7.633, 2.971, 10.845], [9.157, 5.232, 17.875], [0.45, 9.538, 17.851], [0.453, 6.386, 23.521], [0.447, 8.827, 23.583], [9.202, 2.44, 23.16], [2.198, 6.435, 21.562], [3.948, 6.384, 23.52], [2.199, 1.187, 21.578], [2.198, 7.681, 23.152], [3.941, 3.817, 17.998], [7.435, 3.174, 15.927], [9.199, 9.16, 21.77], [5.692, 10.131, 18.119], [5.701, 2.439, 23.16], [3.867, -0.022, 19.936], [5.654, 1.263, 19.358], [1.881, 8.202, 18.504], [2.386, 6.538, 19.427], [5.696, 6.439, 21.562], [2.204, 5.332, 17.884], [0.452, 5.022, 22.044], [2.199, 3.905, 21.763], [7.45, 8.828, 23.585], [0.45, 3.584, 23.579], [7.524, 0.023, 19.93], [9.199, 7.683, 23.153], [3.955, 2.482, 19.631], [7.415, 8.93, 16.229], [7.182, 7.571, 19.089], [0.462, 2.713, 19.905], [7.374, 2.459, 19.297], [9.011, 6.501, 19.399], [3.949, 10.274, 22.061], [0.451, 0.109, 19.831], [9.202, 6.435, 21.566], [0.464, 4.009, 18.398], [7.451, 10.275, 22.063], [5.701, 3.91, 21.765], [7.451, 1.142, 23.538], [2.2, 2.437, 23.161], [0.449, 10.274, 22.061], [9.203, 3.905, 21.761], [7.453, 5.022, 22.042], [0.453, 1.14, 23.537], [3.948, 8.826, 23.581], [9.203, 1.43, 19.444], [3.951, 1.14, 23.536], [2.029, 2.799, 17.877], [3.934, 5.163, 19.892], [9.148, 0.167, 17.848], [5.384, 2.342, 17.567], [5.701, 9.164, 21.773], [7.453, 3.584, 23.575], [5.7, 1.191, 21.578], [5.699, 7.682, 23.152], [4.234, 7.551, 19.087], [7.638, 9.289, 18.103], [9.539, 8.163, 18.461], [3.949, 5.021, 22.044], [2.198, 9.16, 21.77], [7.488, 5.193, 19.966], [9.2, 1.186, 21.58], [0.532, 9.622, 15.966], [7.448, 6.387, 23.516], [2.286, 0.202, 17.842], [2.192, 1.438, 19.489], [0.443, 5.567, 19.845], [4.014, 8.734, 16.278], [3.949, 3.583, 23.577], [7.579, 3.762, 17.723], [3.773, 9.281, 18.127], [5.74, 6.234, 19.464], [3.12, 0.271, 11.901], [1.881, 1.532, 15.919], [5.328, 2.666, 15.263], [9.009, 10.076, 15.126], [8.271, 3.491, 13.84], [-0.027, 4.579, 11.332], [3.869, 3.957, 16.04], [5.698, 8.672, 14.886], [9.481, 2.764, 17.853], [5.353, 6.53, 14.805], [3.475, 6.244, 15.965], [2.354, 9.368, 14.77], [5.781, 4.981, 17.922], [5.983, 4.072, 13.734]]}, "notes_on_the_results": {"known_limit": "Where our DFT code holds a lanthanide's 4f shell in the core, it uses pslibrary's PAW files with an added f projector. That projector was set by agreement with VASP, so a repeat in VASP isn't wholly independent. "}, "run_times": ["melt and quench of 2 cells with the learned potential PET-MAD, 64 runs (158 atoms): 2,603 to 5,170 s each on 4 vCPUs (AMD EPYC, Intel Xeon).", "r²SCAN relaxation in our DFT code, 127 runs (158 atoms): 119 to 779 s each on 16 vCPUs (AMD EPYC, Intel Xeon).", "HSE06 single point in our DFT code, 4 runs (158 atoms): 431 to 1,361 s each on 16 vCPUs (AMD EPYC, Intel Xeon)."]}